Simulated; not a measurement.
{"formula": "KCu4(AsO4)3", "space_group": "C2/c", "property": "relaxed structure and formation energy", "method": {"name": "r²SCAN+U (U = 3 eV on Cu)", "program": "dft", "known_error": "On oxides, oxysalts and halides of mono- and divalent Cu in our tests, each left out of the fit of its elements' energies, it missed measured formation enthalpies by 0.02 eV per atom on average. Its competing phases and elements may have used any of our builds. Put on one zero, their energies agreed within 0.13 meV per atom in nine of ten, but about one magnetic run in fifty ended in another state."}, "notes": ["A learned potential took the relaxation's first steps, and DFT finished it. No distortion of lower symmetry was looked for, except any that an order of spins or orbitals brings, so the crystal may be unstable against one.", "The hull is built from a list of measured and predicted phases of these elements, in the same method. Most of those were relaxed by a learned potential and then loosely by DFT, which in a few left the potential's cell as it was.", "The energies of the metals with a U, and of O₂, F₂ and Cl₂, each have a shift that is fitted to measured formation enthalpies.", "A label such as Cu1 counts that element's sites, in the structure's order.", "The formation energy is relative to bcc K, Cu's fitted energy, black As (not its usual form) and O₂'s fitted energy.", "Our list of phases has no other structure of this formula, so none was compared.", "Its gap is called direct or indirect in the zone of the magnetic cell, which is twice as large as the crystal's primitive cell and folds its bands.", "In our tests on ten oxides and oxychlorides of divalent Cu, the gap in r²SCAN with a U missed measured ones by 0.4 eV on average, and was from 1.0 too narrow to 0.4 too wide.", "r²SCAN+U can choose the wrong magnetic order, or give one to a crystal that really has none."], "caution": "Some of these results are doubtful; see the notes after them.", "values": {"formation_energy_eV_per_atom": -1.303, "energy_above_hull_meV_per_atom": 0, "band_gap_eV": 2.17, "gap_is_direct": true, "least_direct_gap_eV": 2.17, "density_g_per_cm3": 4.76, "volume_Å3_per_atom": 12.39, "magnetic_order": "antiferromagnetic", "kind_of_order_is_decided_in_this_method": true, "net_moment_μB_per_formula_unit": 0.0, "dimensions_of_bonding": 3, "is_polar": false, "nearest_neighbours_Å": {"As–O": 1.68, "Cu–O": 1.92, "K–O": 2.65}, "neighbours": {"K": "8 O at 2.65 to 2.76 Å [2 more O at 3.42 Å]", "Cu1": "4 O (2 at 1.92 and 2 at 1.93 Å) [CuO₄, with angles of 79, 81, 102 and 167°]", "Cu2": "6 O (2 at 1.98, 2 at 1.99 and 2 at 2.54 Å)", "Cu3": "6 O (4 at 1.95 to 2.02 and 2 at 2.36 to 2.52 Å)", "As1 and As2": "4 O at 1.68 to 1.74 Å [AsO₄ tetrahedron, angles 89 to 116°]", "O1 and O4": "1 As at 1.68 to 1.70 Å, 2 Cu (1 at 1.99 to 2.02 and 1 at 2.36 to 2.54 Å) and 1 K at 2.74 to 2.76 Å", "O2 and O3": "1 As at 1.72 to 1.74 Å and 2 Cu at 1.92 to 1.98 Å", "O5": "1 As at 1.68 Å, 1 Cu at 1.96 Å (As–O–Cu 142°) and 2 K at 2.65 and 2.75 Å", "O6": "1 As at 1.68 Å and 2 Cu at 1.95 and 2.52 Å"}, "shortest_distances_of_other_pairs_Å": {"Cu–Cu": 3.0, "K–Cu": 3.41, "K–K": 3.7}, "lowest_mixture_of_other_formulas": [{"formula": "Cu3(AsO4)2", "space_group": "P2_1/c", "share_of_atoms": 0.65, "formation_energy_eV_per_atom": -1.177, "structure_is_from": "the Materials Project"}, {"formula": "KCuAsO4", "space_group": "P-1", "share_of_atoms": 0.35, "formation_energy_eV_per_atom": -1.518, "structure_is_from": "our own calculations"}], "energy_above_that_mixture_meV_per_atom": -6}, "structure": {"cell": {"a": 12.285, "b": 12.452, "c": 7.371, "beta": 118.44}, "sites": [["K", "4e", 0, 0.0122, 0.25], ["Cu", "4e", 0, 0.4963, 0.25], ["Cu", "4e", 0, 0.7374, 0.25], ["Cu", "8f", 0.2241, 0.157, 0.6437], ["As", "4e", 0, 0.2771, 0.25], ["As", "8f", 0.2328, 0.119, 0.1239], ["O", "8f", 0.0471, 0.2032, 0.4651], ["O", "8f", 0.1013, 0.3768, 0.2568], ["O", "8f", 0.115, 0.3863, 0.8241], ["O", "8f", 0.147, 0.1673, 0.8813], ["O", "8f", 0.1819, 0.0046, 0.6345], ["O", "8f", 0.2227, 0.1937, 0.3059]], "relaxed_in": "r²SCAN+U (U = 3 eV on Cu)", "before_relaxation": {"source": "a calculated one from the Materials Project", "space_group": "C2/c", "cell": {"a": 12.431, "b": 12.579, "c": 7.55, "beta": 118.67}, "sites": [["K", "4e", 0, 0.0123, 0.25], ["Cu", "4e", 0, 0.4949, 0.25], ["Cu", "4e", 0, 0.7375, 0.25], ["Cu", "8f", 0.225, 0.1573, 0.6444], ["As", "4e", 0, 0.2763, 0.25], ["As", "8f", 0.2327, 0.1194, 0.1239], ["O", "8f", 0.0479, 0.2032, 0.4664], ["O", "8f", 0.1022, 0.3787, 0.2587], ["O", "8f", 0.1126, 0.3867, 0.8201], ["O", "8f", 0.1465, 0.1675, 0.8804], ["O", "8f", 0.18, 0.0055, 0.6326], ["O", "8f", 0.2219, 0.1944, 0.307]]}}, "notes_on_the_results": {"notes": ["Through its 4 O, Cu1 shares edges with 1 Cu and 1 As, and corners with 2 Cu (Cu–O–Cu 139°) and 2 As. Through its 6 O, Cu2 shares edges with 3 Cu, and corners with 6 As. Through its 6 O, Cu3 shares edges with 2 Cu, and corners with 1 Cu (Cu–O–Cu 139°) and 6 As. Through its 4 O, As1 shares an edge with 1 Cu, and corners with 6 Cu. Through its 4 O, As2 shares corners with 7 Cu. That count leaves out K.", "The relaxed crystal is itself among the listed phases, one from the Materials Project, and the Materials Project or the COD lists a sample in its space group.", "Occupations of the d shells' natural orbitals, out of 1 for each spin, with U = 3 eV on Cu: Cu1, majority 1.00 × 2, 0.99, 0.98 × 2 and minority 1.00 × 2, 0.99, 0.98, 0.35; Cu2, majority 1.00 × 3, 0.99 × 2 and minority 1.00 × 3, 0.99, 0.28; Cu3, majority 1.00 × 2, 0.99 × 3 and minority 1.00 × 2, 0.99 × 2, 0.28.", "The electrons with a U may settle in several states, and this is the lowest that a search found in this cell."]}, "run_times": {"relaxation_and_ground_state": ["The learned potential PET-MAD, first guess at the structure, which DFT may not use (40 atoms): 19 s on 4 vCPUs (AMD EPYC).", "r²SCAN+U single point (40 atoms, 24 k-points, spin-polarised): 42 s on 4 vCPUs (Intel Xeon 6975P-C).", "r²SCAN+U search for the lowest filling of the orbitals (40 atoms, 9 k-points, spin-polarised, light settings): 13 min on 4 vCPUs (AMD EPYC).", "r²SCAN+U search for the lowest filling of the orbitals (80 atoms, 4 k-points, spin-polarised, light settings): 68 s on 16 vCPUs (Intel Xeon).", "r²SCAN+U single point, 63 runs (spin-polarised): from 14 s (40 atoms, 24 k-points, light settings) to 80 s (80 atoms, 45 k-points) on 16 vCPUs, summing to 33 min.", "r²SCAN+U single point (40 atoms, 24 k-points, light settings): 23 s on 4 vCPUs (AMD EPYC).", "r²SCAN+U relaxation, 3 runs (spin-polarised): from 30 s (40 atoms, 24 k-points, 5 steps) to 72 s (80 atoms, 12 k-points, 5 steps) on 16 vCPUs, summing to 2.6 min.", "r²SCAN+U single point with band energies, 3 runs (80 atoms, 45 k-points, spin-polarised): from 82 s (bands at 10 k-points) to 2.8 min (bands at 53 k-points) on 16 vCPUs (AMD EPYC), summing to 6.8 min.", "Together these used 12 vCPU-hours."]}}